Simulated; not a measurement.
{"formula": "Sr3Mg2In3", "space_group": "Immm", "property": "plasma frequency and Fermi velocity", "method": {"name": "r²SCAN", "program": "The DFT code and BoltzTraP2 26.3.1", "known_error": "In our tests on 28 metals, its plasma frequencies missed the measured ones by 13% in the median and were mostly too high, most of all in the magnets Fe and FeSn, at 1.7 and 2.6 times the measured."}, "notes": ["BoltzTraP2 interpolated the bands from 980 irreducible k-points. The sums over the Fermi surface are at 300 K, without spin–orbit coupling. The plasma frequency is Drude's, unscreened. All electrons are taken to have one mean free path λ, which isn't calculated. Correlations that make electrons heavier are left out."], "values": {"plasma_frequency_eV": 3.56, "rms_fermi_velocity_1e5_m_per_s": 5.91, "resistivity_times_mean_free_path_1e-16_ohm_m2": 25.4, "lowest_plasma_frequency_eV": 2.91, "highest_plasma_frequency_eV": 3.92, "resistivity_times_mean_free_path_along_best_axis_1e-16_ohm_m2": 18.6, "resistivity_times_mean_free_path_along_worst_axis_1e-16_ohm_m2": 41.8}, "structure": {"cell": {"a": 4.856, "b": 5.217, "c": 18.982}, "sites": [["Sr", "2a", 0, 0, 0], ["Sr", "4j", 0.5, 0, 0.3688], ["Mg", "4i", 0, 0, 0.245], ["In", "2c", 0.5, 0.5, 0], ["In", "4j", 0.5, 0, 0.1513]], "relaxed_in": "r²SCAN", "starting_structure": "a calculated one from the Alexandria database"}, "ground_state": {"method": "r²SCAN", "program": "dft", "energy_above_hull_meV_per_atom": 103, "magnetic_order": "none"}, "notes_on_the_results": {"notes": ["The plasma frequency is 3.92 eV along a, 3.76 along b and 2.91 along c, with a root mean square of 3.56. On their own k-mesh, these sums have 0.42 states per eV and atom at the Fermi level.", "The resistivity times λ is 18.6 × 10⁻¹⁶ Ω m² along a, 24.7 along b and 41.8 along c, with a harmonic mean of 25.4.", "The remaining notes are on the crystal's structure and ground state.", "Another structure of this formula, one from Alexandria in space group Cmcm, lies 72 meV per atom below the crystal."]}, "run_times": {"this_property": ["r²SCAN single point with band energies (8 atoms, 240 k-points, bands at 62 k-points): 33 s on 4 vCPUs (Intel Xeon).", "r²SCAN single point with band energies, 6 runs (8 atoms, 240 k-points): from 14 s (bands at 166 k-points) to 25 s (bands at 320 k-points) on 16 vCPUs (Intel Xeon), summing to 1.8 min.", "BoltzTraP2, band interpolation and Boltzmann transport, 4 runs (8 atoms, 6 bands): from 4 s (62 irreducible k-points) to 9 s (980 irreducible k-points) on 4 vCPUs (Intel Xeon), summing to 26 s.", "Together these used 33 vCPU-minutes."]}}